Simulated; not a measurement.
{"formula": "RbUI2Br8", "space_group": "P-1", "property": "magnetic ordering temperature, exchange couplings and magnons", "method": {"name": "r²SCAN+rVV10 fit to collinear orders' energies, with a classical Monte Carlo", "program": "The DFT code and UppASD 6.0.2", "known_error": "Our tests had too few crystals with such spins to give its error."}, "notes": ["The couplings are from the energies of collinear orders, with the relaxed crystal held. 14 runs were made, in cells of up to 24 atoms. The k-meshes have 12 points.", "The Curie–Weiss temperature is much rougher than an ordering temperature, and can have the wrong sign where couplings compete.", "With the same couplings, quantum spins S would have mean-field and Curie–Weiss temperatures (S + 1)/S times as large as these classical ones.", "The remaining notes are on the crystal's structure and ground state.", "A partly filled 5f shell has several states in r²SCAN, and a calculation can end in one that is up to 0.1 eV per atom above the lowest, with another gap and another ranking of the magnetic orders.", "The ground state's moments on uranium are the spins alone, without the orbital moments that spin–orbit coupling brings. The real moments on uranium, and their order, may be quite different, or they may vanish.", "r²SCAN puts the filled 5f levels of uranium too high and the empty ones too low, so the real gap may be much wider than r²SCAN's, as it was by 1.5 to 2 eV in our tests of three dioxides.", "With spin–orbit coupling a gap in r²SCAN+rVV10 is usually too narrow, so it needn't be nearer the real one than the gap without.", "r²SCAN+rVV10 can choose the wrong magnetic order, or give one to a crystal that really has none."], "caution": "Some of these results are doubtful; see the notes after them.", "values": {"neel_temperature_K": null}, "structure": {"cell": {"a": 7.484, "b": 7.633, "c": 8.902, "alpha": 100.28, "beta": 88.7, "gamma": 117.26}, "sites": [["Rb", "1a", 0, 0, 0], ["U", "1b", 0, 0, 0.5], ["I", "2i", 0.6686, 0.4708, 0.8064], ["Br", "2i", 0.2066, 0.8717, 0.6513], ["Br", "2i", -0.0964, 0.6856, 0.2741], ["Br", "2i", 0.339, 0.2166, 0.3584], ["Br", "2i", 0.3636, 0.7802, 1.0282]], "relaxed_in": "r²SCAN+rVV10", "starting_structure": "a calculated one from the Alexandria database"}, "ground_state": {"method": "r²SCAN+rVV10", "program": "dft", "energy_above_hull_meV_per_atom": 36, "magnetic_order": "antiferromagnetic"}, "notes_on_the_results": {"notes": ["Because of the f moments of U, none of the figures below is given as a value.", "They are fitted to E = −Σ J e·e over pairs of unit vectors, so a positive J favours parallel spins. There are 4 couplings, out to 8.9 Å, which take in those of longer bonds. Of the couplings, 2 are too small to tell from none, and taken as none. The fit misses the energies by 0.02 meV per spin, where those energies span 0.62 meV per spin. The spins are U 1.0 μB, by the orders' net moments. Spin–orbit coupling is left out, and the functional describes the f moments of U badly, so what follows may be far from the truth.", "The chief couplings in meV, each with the first atom's number of such neighbours and how their spins lie: U–U −0.24 (2 at 7.48 Å, opposed), −0.06 (2 at 7.63 Å, opposed).", "All of one atom's couplings add up to: U +0.60 meV. In such a sum each counts as positive where it favours this order. In the model, parallel spins lie 0.60 meV per spin above this order, with the structure held.", "In the model this order is stable against every small turn, so no spiral, canting or other order lies lower.", "In a classical Monte Carlo (UppASD) it orders at 0.82 K, against 2.3 K in mean field. In one direction its order has next to no stiffness, since its layers or chains are hardly coupled or since couplings cancel, and a lone layer or chain of such spins never quite orders. So the Monte Carlo's figure is only an estimate: the temperature at which the order spreads across the finite sample that was simulated, or across one of its layers. Whether and where the real crystal orders would depend on its anisotropy and on quantum fluctuations, which are left out. The Curie–Weiss temperature is −2.3 K for these classical spins.", "Magnons, by UppASD's linear spin-wave theory without anisotropy: their band is 1.2 meV wide, and long waves travel at 1.3 km/s in the fastest direction. The long waves' speed in the slowest direction couldn't be settled.", "The remaining notes are on the crystal's structure and ground state.", "The crystal's relaxation moved far from the starting structure.", "The crystal's strongest bonds, judged by their lengths, formed layers before its relaxation, and now form a three-dimensional network.", "The spins lie 7.5 Å or more apart and hardly couple, so they would be paramagnetic at all but the lowest temperatures."]}, "run_times": {"this_property": ["r²SCAN+rVV10 single point, 14 runs (24 atoms, 12 k-points, spin-polarised): 9 to 24 s each on 16 vCPUs, summing to 3.6 min.", "UppASD, classical Heisenberg Monte Carlo temperature scan with the model's ground state and spin waves (2 spins and 4 couplings per cell, supercells of some thousands of spins): 21 s on 16 vCPUs (Intel Xeon).", "Together these used 63 vCPU-minutes."]}}